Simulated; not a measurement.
{"formula": "C14H15N5O6", "space_group": "Pc", "property": "orbital make-up of the electronic states", "method": {"name": "r²SCAN+rVV10, with Löwdin's projections of the states", "program": "our DFT code", "known_error": "In our tests on 61 crystals, our DFT code and VASP agreed within 0.05 eV on a centre and 1 point on a share nine times in ten, but another choice of orbitals often changes a share by 10 to 60% of itself, and typically moves a centre by 0.1 eV, or by 0.3 for an early metal's d and 0.7 for a metal's p."}, "notes": ["Our DFT code projects the states on free atoms' orbitals, made orthogonal by Löwdin's method, and our own script averages over energy, so counts and shares are approximate.", "A shell's centre is the mean energy of the middle 80% of its filled states, over all its element's atoms, and its marks are the means around their 10% and 90% points. Its count includes its share of the bonds, so a formally empty shell has one too.", "Energies are from the valence-band top, and states are counted down to −12 eV. A shell may have gaps between its marks, so its centre is a mean and needn't be a level. Weight in a distant band can pull a mark far out, and the centre too.", "The shares of the highest filled and the lowest empty state are means over any states that are degenerate with them. Those within 0.3 eV can differ, since a flatter band nearby can outweigh that state.", "The rest of the states lies in shells that aren't named, such as most elements' outer s, or in no orbital, as between the atoms."], "caution": "Some of these results are doubtful; see the notes after them.", "structure": {"cell": {"a": 15.222, "b": 6.347, "c": 8.165, "beta": 106.33}, "sites": [["C", "2a", 0, 0.0217, 0], ["C", "2a", 0.0244, 0.3609, 0.8891], ["C", "2a", 0.0521, 0.153, 0.9287], ["C", "2a", 0.0823, 0.5133, 0.8256], ["C", "2a", 0.3055, 0.399, 0.1358], ["C", "2a", 0.3079, 0.1832, 0.1387], ["C", "2a", 0.3693, 0.4596, 0.0496], ["C", "2a", 0.4063, 0.2757, 0.0069], ["C", "2a", 0.476, 0.2438, 0.9238], ["C", "2a", 0.6006, 0.1714, 0.3107], ["C", "2a", 0.6195, 0.1917, 0.7685], ["C", "2a", 0.6872, 0.0599, 0.7087], ["C", "2a", 0.9207, 0.1004, 0.0296], ["C", "2a", 0.9425, 0.4229, 0.9191], ["H", "2a", 0.0211, 0.1392, 0.5345], ["H", "2a", 0.043, 0.3525, 0.2606], ["H", "2a", 0.114, 0.0949, 0.9029], ["H", "2a", 0.1156, 0.437, 0.739], ["H", "2a", 0.1371, 0.4237, 0.4314], ["H", "2a", 0.2636, 0.4977, 0.1901], ["H", "2a", 0.3866, 0.3819, 0.5219], ["H", "2a", 0.5051, 0.3848, 0.8837], ["H", "2a", 0.5755, 0.2795, 0.6609], ["H", "2a", 0.6542, 0.3028, 0.8689], ["H", "2a", 0.7059, 0.2721, 0.1987], ["H", "2a", 0.7534, 0.4071, 0.6151], ["H", "2a", 0.8041, 0.3968, 0.0567], ["H", "2a", 0.8783, 0.0047, 0.0874], ["H", "2a", 0.9161, 0.4188, 0.3862], ["O", "2a", 0.2079, 0.116, 0.2883], ["O", "2a", 0.2668, 0.1502, 0.6856], ["O", "2a", 0.3682, 0.105, 0.0609], ["O", "2a", 0.571, 0.3355, 0.349], ["O", "2a", 0.7444, 0.1246, 0.6419], ["O", "2a", 0.7509, 0.4408, 0.0981], ["N", "2a", 0.2582, 0.0404, 0.208], ["N", "2a", 0.502, 0.0538, 0.9044], ["N", "2a", 0.5691, 0.9702, 0.3306], ["N", "2a", 0.672, 0.1458, 0.2387], ["N", "2a", 0.8922, 0.2977, 0.9885]], "relaxed_in": "r²SCAN+rVV10", "starting_structure": "a measured one from the Crystallography Open Database"}, "values": {"filled_shells": {"C 2p": {"electrons_per_atom": 2.6, "centre_eV": -5.22, "lower_mark_eV": -9.7, "upper_mark_eV": -1.3}, "H 1s": {"electrons_per_atom": 0.6, "centre_eV": -5.97, "lower_mark_eV": -9.8, "upper_mark_eV": -2.9}, "O 2p": {"electrons_per_atom": 4.6, "centre_eV": -3.94, "lower_mark_eV": -8.4, "upper_mark_eV": -1.3}, "N 2p": {"electrons_per_atom": 3.1, "centre_eV": -5.38, "lower_mark_eV": -10.1, "upper_mark_eV": -1.0}}, "shares_within_0.3_eV_of_the_valence_band_top_percent": {"C 2p": 47, "N 2p": 32, "O 2p": 17, "H 1s": 2, "the rest": 1}, "shares_within_0.3_eV_of_the_conduction_band_bottom_percent": {"O 2p": 39, "N 2p": 31, "C 2p": 28, "the rest": 3}, "shares_of_the_highest_filled_state_percent": {"C 2p": 47, "N 2p": 32, "O 2p": 18, "H 1s": 2, "the rest": 1}, "shares_of_the_lowest_empty_state_percent": {"O 2p": 39, "N 2p": 29, "C 2p": 28, "the rest": 3}}, "ground_state": {"method": "r²SCAN+rVV10", "program": "our DFT code", "energy_above_hull_meV_per_atom": 324, "magnetic_order": "none"}, "notes_on_the_results": {"notes": ["What a shell has below the lowest energy that is counted, as in the 2s bands of N, O and F, is left out, so its count can be short. That limit may run through a band here, so the marks and centres of N 2p may depend on it.", "The remaining notes are on the crystal's structure and ground state.", "Its volume ends 5% smaller than in the measured structure from which it began. The calculation leaves out thermal and zero-point expansion.", "In our tests on crystals of molecules, so narrow a gap in r²SCAN+rVV10 was typically 25 to 40% narrower than HSE06's, which may itself be too narrow."]}, "run_times": {"this_property": ["Our DFT code, r²SCAN+rVV10 single point with density of states (80 atoms, 48 k-points, 252-point k-mesh for the density of states): 8.9 min on 16 vCPUs (Intel Xeon)."]}}